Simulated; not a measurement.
{"formula": "CaCu", "space_group": "Pnma", "property": "orbital make-up of the electronic states", "method": {"name": "r²SCAN, with Löwdin's projections of the states", "program": "our DFT code", "known_error": "In our tests on 61 crystals, our DFT code and VASP agreed within 0.05 eV on a centre and 1 point on a share nine times in ten, but another choice of orbitals often changes a share by 10 to 60% of itself, and typically moves a centre by 0.1 eV, or by 0.3 for an early metal's d and 0.7 for a metal's p."}, "notes": ["Our DFT code projects the states on free atoms' orbitals, made orthogonal by Löwdin's method, and our own script averages over energy, so counts and shares are approximate.", "A shell's centre is the mean energy of the middle 80% of its filled states, over all its element's atoms, and its marks are the means around their 10% and 90% points. Its count includes its share of the bonds, so a formally empty shell has one too.", "Energies are from the Fermi level, and states are counted down to −12 eV. A shell may have gaps between its marks, so its centre is a mean and needn't be a level. Weight in a distant band can pull a mark far out, and the centre too.", "Densities of states are of both spins, and are converged to about 5%, except beside narrow peaks and in dips. Those at the Fermi level are averaged over about 0.1 eV, so beside a steep edge they take in its tail.", "The empty d shell of Ca is projected on for the shares, and not for the counts.", "The d shell of Ca is wide enough to take in part of the neighbours' states, so its weight at the Fermi level can be too high.", "The remaining notes are on the crystal's structure and ground state.", "A crystal with this formula and space group has been made, but this one began from another, predicted structure, and needn't have the same arrangement of atoms."], "caution": "Some of these results are doubtful; see the notes after them.", "structure": {"cell": {"a": 7.74, "b": 4.221, "c": 5.772}, "sites": [["Ca", "4c", 0.1797, 0.25, 0.1234], ["Cu", "4c", 0.0281, 0.25, 0.6]], "relaxed_in": "r²SCAN", "starting_structure": "a calculated one from the Open Quantum Materials Database"}, "values": {"filled_shells": {"Cu 3d": {"electrons_per_atom": 9.9, "centre_eV": -3.03, "lower_mark_eV": -3.6, "upper_mark_eV": -2.4}}, "states_at_the_fermi_level_per_eV_per_atom": 0.49, "mean_states_per_eV_per_atom_in_ranges_from_the_fermi_level": {"−1.5 to 0 eV": 0.38, "−0.3 to 0 eV": 0.47, "0 to 0.3 eV": 0.52, "0 to 1.5 eV": 0.77}, "shares_at_the_fermi_level_percent": {"Ca 3d": 44, "Cu 3d": 6, "the rest": 50}, "states_at_the_fermi_level_per_eV_per_atom_of_its_element": {"Ca 3d": 0.43, "Cu 3d": 0.054}}, "ground_state": {"method": "r²SCAN", "program": "our DFT code", "energy_above_hull_meV_per_atom": 0, "magnetic_order": "none"}, "notes_on_the_results": {"notes": ["Within 1.5 eV of the Fermi level the density of states, per eV and atom and averaged over about 0.1 eV, is highest (1.10) at +1.35 eV. Within 1.5 eV of the Fermi level it is lowest (0.20) at −1.25 eV.", "The rest of the states lies in shells that aren't named, such as most elements' outer s, or in no orbital, as between the atoms. At the Fermi level it is so large that the named shells are a poor description. Most metals' empty p shells aren't projected on, so their neighbours' counts and shares take in part of that weight."]}, "run_times": {"this_property": ["Our DFT code, r²SCAN single point with density of states, 2 runs (8 atoms, 270 k-points, 1,728-point k-mesh for the density of states): 16 to 19 s each on 16 vCPUs (AMD EPYC).", "Of these, the runs added for the analysis of the shells (methods run: r²SCAN) used 4.3 vCPU-minutes.", "Of these, the runs added for the analysis of the Fermi level (methods run: r²SCAN) used 5.1 vCPU-minutes.", "A calculation may also rest on runs that weren't added for it."]}}